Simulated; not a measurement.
{"formula": "C2H4AgN5O5", "space_group": "Cc", "property": "electric field gradients and quadrupole couplings", "method": {"name": "r²SCAN+rVV10", "program": "dft", "known_error": "In our tests on 74 crystals, 83 quadrupole couplings of various elements lay typically 10% from the measured ones, and within 25% four times in five, though small ones can be far off."}, "notes": ["The gradients are for atoms at rest. Vzz is the tensor's principal value of largest size. A coupling is the size of eQVzz/h, for the isotope's tabulated quadrupole moment Q (Stone, IAEA, INDC(NDS)-0833, 2021). A site's number counts its element's sites in the structure's order.", "Our tests had no ²H, and no ¹⁴N in a molecule. Where water or a CH₃, NH₃ or NH₄ group turns, a measured coupling is an average, and can be far smaller.", "The remaining notes are on the crystal's structure and ground state.", "r²SCAN+rVV10 puts Cu's and Ag's filled d levels too high, so such a compound's gap is typically 0.6 to 1.1 eV too narrow, and can close."], "caution": "Some of these results are doubtful; see the notes after them.", "structure": {"cell": {"a": 9.92, "b": 12.401, "c": 5.358, "beta": 91.79}, "sites": [["Ag", "4a", -0.0053, 0.0867, -0.0057], ["C", "4a", 0.0799, 0.3245, 0.7015], ["C", "4a", 0.187, 0.3999, 0.3729], ["O", "4a", 0.0647, 0.2827, 0.9048], ["O", "4a", 0.101, 0.106, 0.506], ["O", "4a", 0.2229, 0.0389, 0.0064], ["O", "4a", 0.2763, 0.425, 0.2306], ["O", "4a", 0.3197, 0.1181, 0.5049], ["N", "4a", 0.051, 0.4166, 0.3408], ["N", "4a", 0.203, 0.3495, 0.6004], ["N", "4a", 0.215, 0.0631, 0.5066], ["N", "4a", 0.3277, 0.3315, 0.7167], ["N", "4a", 0.4849, 0.1423, 0.0272], ["H", "4a", 0.0094, 0.4049, 0.1661], ["H", "4a", 0.3234, 0.3582, 0.8969], ["H", "4a", 0.3456, 0.2505, 0.7129], ["H", "4a", 0.3961, 0.1085, 0.0815]], "relaxed_in": "r²SCAN+rVV10", "starting_structure": "a measured one from the Crystallography Open Database"}, "values": {"sites": {"Ag": {"Vzz_1e21_V_per_m2": -11.3, "asymmetry": 0.28}, "C1": {"Vzz_1e21_V_per_m2": 2.1, "asymmetry": 0.76}, "C2": {"Vzz_1e21_V_per_m2": 2.24, "asymmetry": 0.51}, "O1": {"Vzz_1e21_V_per_m2": -13.2, "asymmetry": 0.59, "isotope": "17O", "quadrupole_coupling_size_MHz": 8.17, "highest_NQR_line_MHz": 2.31}, "O2": {"Vzz_1e21_V_per_m2": 20.9, "asymmetry": 0.87, "isotope": "17O", "quadrupole_coupling_size_MHz": 13.0, "highest_NQR_line_MHz": 3.5}, "O3": {"Vzz_1e21_V_per_m2": 21.6, "asymmetry": 0.57, "isotope": "17O", "quadrupole_coupling_size_MHz": 13.4, "highest_NQR_line_MHz": 3.8}, "O4": {"Vzz_1e21_V_per_m2": -11.4, "asymmetry": 0.87, "isotope": "17O", "quadrupole_coupling_size_MHz": 7.03, "highest_NQR_line_MHz": 1.9}, "O5": {"Vzz_1e21_V_per_m2": 21.5, "asymmetry": 0.87, "isotope": "17O", "quadrupole_coupling_size_MHz": 13.3, "highest_NQR_line_MHz": 3.59}, "N1": {"Vzz_1e21_V_per_m2": -10.4, "asymmetry": 0.76, "Vzz_axis": "at 69° to the line to its nearest atom, an H", "isotope": "14N", "quadrupole_coupling_size_MHz": 5.16, "highest_NQR_line_MHz": 4.84}, "N2": {"Vzz_1e21_V_per_m2": -9.74, "asymmetry": 0.53, "Vzz_axis": "at 90° to its shortest bond (to C)", "isotope": "14N", "quadrupole_coupling_size_MHz": 4.81, "highest_NQR_line_MHz": 4.25}, "N3": {"Vzz_1e21_V_per_m2": -0.61, "asymmetry": 0.71, "Vzz_axis": "at 84° to its shortest bond (to O)", "isotope": "14N", "quadrupole_coupling_size_MHz": 0.304, "highest_NQR_line_MHz": 0.282}, "N4": {"Vzz_1e21_V_per_m2": 10.5, "asymmetry": 0.91, "Vzz_axis": "towards a neighbouring N", "isotope": "14N", "quadrupole_coupling_size_MHz": 5.2, "highest_NQR_line_MHz": 5.09}, "N5": {"Vzz_1e21_V_per_m2": -10.7, "asymmetry": 0.75, "Vzz_axis": "at 73° to the line to its nearest atom, an H", "isotope": "14N", "quadrupole_coupling_size_MHz": 5.31, "highest_NQR_line_MHz": 4.98}, "H1": {"Vzz_1e21_V_per_m2": 3.17, "asymmetry": 0.19, "isotope": "2H", "quadrupole_coupling_size_MHz": 0.219, "highest_NQR_line_MHz": 0.175}, "H2": {"Vzz_1e21_V_per_m2": 3.15, "asymmetry": 0.17, "isotope": "2H", "quadrupole_coupling_size_MHz": 0.217, "highest_NQR_line_MHz": 0.173}, "H3": {"Vzz_1e21_V_per_m2": 3.26, "asymmetry": 0.14, "isotope": "2H", "quadrupole_coupling_size_MHz": 0.226, "highest_NQR_line_MHz": 0.177}, "H4": {"Vzz_1e21_V_per_m2": 3.04, "asymmetry": 0.17, "isotope": "2H", "quadrupole_coupling_size_MHz": 0.21, "highest_NQR_line_MHz": 0.167}}}, "ground_state": {"method": "r²SCAN+rVV10", "program": "dft", "energy_above_hull_meV_per_atom": 408, "magnetic_order": "none"}, "notes_on_the_results": {"notes": ["By Löwdin's projections, N1's p orbital along the axis of Vzz holds 1.64 electrons, and the two across it 1.15 each on average; N4's p orbital along the axis of Vzz holds 1.02 electrons, and the two across it 1.54 each on average; N5's p orbital along the axis of Vzz holds 1.65 electrons, and the two across it 1.15 each on average. These counts move charge from anions to cations, so they compare only between sites with like neighbours, and to about 0.03 electron. In our tests such counts followed large changes of a gradient, but not always those of about 10%.", "Where the asymmetry is near 1, Vzz's sign and axis say little.", "The remaining notes are on the crystal's structure and ground state.", "Its volume ends 6% smaller than in the measured structure from which it began. The calculation leaves out thermal and zero-point expansion."]}, "run_times": {"this_property": ["r²SCAN+rVV10 single point with electric field gradients (34 atoms, 120 k-points): 56 s on 16 vCPUs (Intel Xeon).", "r²SCAN+rVV10 single point (34 atoms, 120 k-points): 32 s on 16 vCPUs (AMD EPYC).", "Together these used 23 vCPU-minutes."]}}